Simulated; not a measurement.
{"formula": "Sc2W2Si2C", "space_group": "C2/m", "property": "electric field gradients and quadrupole couplings", "method": {"name": "r²SCAN", "program": "dft", "known_error": "In our tests on 74 crystals, 83 quadrupole couplings of various elements lay typically 10% from the measured ones, and within 25% four times in five, though small ones can be far off."}, "notes": ["The gradients are for atoms at rest. Vzz is the tensor's principal value of largest size. A coupling is the size of eQVzz/h, for the isotope's tabulated quadrupole moment Q (Stone, IAEA, INDC(NDS)-0833, 2021).", "Spin–orbit coupling is left out, which can move the gradients at and beside W. In our tests it moved some heavy elements' by next to nothing, and Bi's in Bi₂Se₃ by over half.", "We haven't compared a gradient at W with measurement, so the known error doesn't cover it."], "caution": "Some of these results are doubtful; see the notes after them.", "values": {"sites": {"Sc": {"Vzz_1e21_V_per_m2": 1.59, "asymmetry": 0.27, "Vzz_axis": "along a", "isotope": "45Sc", "quadrupole_coupling_size_MHz": 8.47, "highest_NQR_line_MHz": 1.8}, "W": {"Vzz_1e21_V_per_m2": -31.4, "asymmetry": 0.22}, "Si": {"Vzz_1e21_V_per_m2": 2.93, "asymmetry": 0.58}, "C": {"Vzz_1e21_V_per_m2": -3.42, "asymmetry": 0.38}}}, "structure": {"cell": {"a": 10.988, "b": 3.628, "c": 6.852, "beta": 124.76}, "sites": [["Sc", "4i", 0.4303, 0, 0.7141], ["W", "4i", 0.2062, 0, 0.0888], ["Si", "4i", 0.1291, 0, 0.6471], ["C", "2a", 0, 0, 0]], "relaxed_in": "r²SCAN", "starting_structure": "a calculated one from the Alexandria database"}, "ground_state": {"method": "r²SCAN", "program": "dft", "energy_above_hull_meV_per_atom": 71, "magnetic_order": "none"}, "notes_on_the_results": {"notes": ["At W, Si and C, a coarser mesh of k-points may change the gradient by up to a quarter, or by 0.04 × 10²¹ V/m² where it is small."]}, "run_times": {"this_property": ["r²SCAN single point with electric field gradients, 2 runs (7 atoms): 10 s (1,701 k-points) and 18 s (3,645 k-points) on 16 vCPUs (Intel Xeon)."]}}